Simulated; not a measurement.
{"formula": "FeSe2", "space_group": "Pnnm", "property": "the elastic constants, and the bulk, shear and Young's moduli", "method": {"name": "small strains, starting from the crystal as relaxed in revPBE", "program": "our DFT code", "run_in": "revPBE", "as_run": ["Our DFT code strained the relaxed crystal, in revPBE."], "in_general": "The cell is strained slightly along each independent direction, its atoms are relaxed, and the elastic constants are read from the stresses, in the ground state's own method and magnetic order. The moduli are Hill's means for a dense polycrystal at 0 K. They say how a perfect crystal gives at first, and nothing of when it yields or breaks. Our DFT code, VASP or ABINIT gives the forces and stresses, and our own scripts fit the constants to them. Outside our DFT code they also relax the atoms, and they correct VASP's stress for its cutoff."}, "notes": ["Our DFT code strained the relaxed crystal, in revPBE."], "values": {"bulk_modulus_in_GPa": 112, "shear_modulus_in_GPa": 89, "Young's_modulus_in_GPa": 210}, "structure": {"cell": {"a": 4.832, "b": 5.811, "c": 3.621}, "sites": [["Fe", "2a", 0, 0, 0], ["Se", "4g", 0.218, 0.3678, 0]], "relaxed_in": "revPBE", "starting_structure": "a measured one from the Crystallography Open Database"}, "notes_on_the_results": {"notes": ["Elastic constants in GPa (atoms relaxed under strains of about 1%, x along a and y in the plane of a and b): C₁₁ = 208, C₁₂ = 38.5, C₁₃ = 76.7, C₂₂ = 272, C₂₃ = 37.8, C₃₃ = 221, C₄₄ = 67.9, C₅₅ = 98.2, C₆₆ = 106.", "A polycrystal, by Hill's mean: bulk modulus 112 GPa, shear modulus 88.7 GPa, Young's modulus 210 GPa, Poisson's ratio 0.19."]}, "run_times": {"this_calculation": ["Our DFT code, revPBE relaxation in a fixed cell for the elastic constants, 6 runs (6 atoms, 3,192 k-points, 3 steps): 26 to 67 s each on 16 vCPUs, summing to 5.1 min."]}}